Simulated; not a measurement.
{"formula": "CeBePuN3", "space_group": "P2_1/m", "property": "orbital make-up of the electronic states", "method": {"name": "r²SCAN, with Löwdin's projections of the states", "program": "our DFT code", "known_error": "In our tests on 61 crystals, our DFT code and VASP agreed within 0.05 eV on a centre and 1 point on a share nine times in ten, but another choice of orbitals often changes a share by 10 to 60% of itself, and typically moves a centre by 0.1 eV, or by 0.3 for an early metal's d and 0.7 for a metal's p."}, "notes": ["Our DFT code projects the states on free atoms' orbitals, made orthogonal by Löwdin's method, and our own script averages over energy, so counts and shares are approximate.", "A shell's centre is the mean energy of the middle 80% of its filled states, over all its element's atoms, and its marks are the means around their 10% and 90% points. Its count includes its share of the bonds, so a formally empty shell has one too.", "What a shell has below the lowest energy that is counted, as in the 2s bands of N, O and F, is left out, so its count can be short.", "Energies are from the Fermi level, and states are counted down to −12 eV. A shell may have gaps between its marks, so its centre is a mean and needn't be a level. Weight in a distant band can pull a mark far out, and the centre too.", "In reality the 5f states of Pu are much changed by spin–orbit coupling and by correlation, which are left out, so their figures are only a rough guide.", "Densities of states are of both spins, and are converged to about 5%, except beside narrow peaks and in dips. Those at the Fermi level are averaged over about 0.1 eV, so beside a steep edge they take in its tail.", "The rest of the states lies in shells that aren't named, such as most elements' outer s, or in no orbital, as between the atoms. Most metals' empty p shells aren't projected on, so their neighbours' counts and shares take in part of that weight.", "The d shells of Ce and Pu are wide enough to take in part of the neighbours' states, so their weight in the filled states and at the Fermi level can be too high.", "These states are calculated without spin–orbit coupling, which would split Ce 4f.", "The remaining notes are on the crystal's structure and ground state.", "r²SCAN leaves the 4f electron of trivalent Ce at the Fermi level, which can make an insulator a metal. A partly filled 4f shell has several states in r²SCAN, and a calculation can end in one that is up to 0.1 eV per atom above the lowest.", "A partly filled 5f shell has several states in r²SCAN, and a calculation can end in one that is up to 0.1 eV per atom above the lowest, with another gap and another ranking of the magnetic orders. In our tests, r²SCAN's volumes for metals with moments on plutonium ran from 6% too small to 10% too large.", "The ground state's moments on plutonium are the spins alone, without the orbital moments that spin–orbit coupling brings. The real moments on plutonium, and their order, may be quite different, and in many such metals they vanish.", "DFT can miss strong correlation in the 5f bands of plutonium, so the real states at the Fermi level may be quite different.", "r²SCAN can give a metal moments that are too large, or that the real one lacks, and can choose the wrong order."], "caution": "The crystal's structure or ground state is in some doubt; see the notes after the results.", "values": {"filled_shells": {"Ce 5d": {"electrons_per_atom": 1.5, "centre_eV": -3.62, "lower_mark_eV": -5.3, "upper_mark_eV": -1.7}, "Ce 4f": {"electrons_per_atom": 1.1, "centre_eV": -1.05, "lower_mark_eV": -3.4, "upper_mark_eV": 0.0}, "Pu 6d": {"electrons_per_atom": 1.5, "centre_eV": -3.64, "lower_mark_eV": -5.4, "upper_mark_eV": -1.8}, "Pu 5f": {"electrons_per_atom": 5.0, "centre_eV": -1.51, "lower_mark_eV": -3.2, "upper_mark_eV": -0.6}, "N 2p": {"electrons_per_atom": 3.9, "centre_eV": -3.38, "lower_mark_eV": -5.3, "upper_mark_eV": -1.9}}, "states_at_the_fermi_level_per_eV_per_atom": 0.77, "mean_states_per_eV_per_atom_in_ranges_from_the_fermi_level": {"−1.5 to 0 eV": 0.56, "−0.3 to 0 eV": 0.48, "0 to 0.3 eV": 0.69, "0 to 1.5 eV": 1.61}, "shares_at_the_fermi_level_percent": {"Ce 4f": 67, "Pu 5f": 23, "Pu 6d": 3, "N 2p": 3, "Ce 5d": 3, "the rest": 1}, "states_at_the_fermi_level_per_eV_per_atom_of_its_element": {"Ce 5d": 0.12, "Ce 4f": 3.1, "Pu 6d": 0.15, "Pu 5f": 1.07, "N 2p": 0.047}}, "structure": {"cell": {"a": 6.9, "b": 3.32, "c": 7.249, "beta": 99.06}, "sites": [["Ce", "2e", 0.2085, 0.25, 0.1694], ["Be", "2e", 0.595, 0.25, 0.0746], ["Pu", "2e", 0.189, 0.25, 0.6533], ["N", "2e", 0.4965, 0.25, 0.8466], ["N", "2e", 0.8472, 0.25, 0.1186], ["N", "2e", 0.8549, 0.25, 0.5975]], "relaxed_in": "r²SCAN", "starting_structure": "a calculated one from the Alexandria database"}, "ground_state": {"method": "r²SCAN", "program": "our DFT code", "energy_above_hull_meV_per_atom": 66, "magnetic_order": "ferromagnetic", "kind_of_order_is_decided_in_this_method": false}, "notes_on_the_results": {"notes": ["Within 1.5 eV of the Fermi level the density of states, per eV and atom and averaged over about 0.1 eV, is highest (3.11) at +1.25 eV. Within 1.5 eV of the Fermi level it is lowest (0.092) at −0.50 eV.", "The remaining notes are on the crystal's structure and ground state.", "The magnetic order is undecided, since the lowest states are too close to rank with confidence."]}, "run_times": {"this_property": ["Our DFT code, r²SCAN single point with density of states (12 atoms, 275 k-points, 1,800-point k-mesh for the density of states, spin-polarised): 6.4 min on 16 vCPUs (Intel Xeon)."]}}